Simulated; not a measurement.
{"step": "CHNH* → CH* + NH*", "face": "NiSi₂(111)", "about": "Part of a network of reactions for the thermal atomic layer deposition of NiSi2 on itself. The slab was cut from the crystal at rev-vdW-DF2's lattice (a = 5.437 Å), and is 10.9 Å thick, with its lowest 50% of atoms held and Si outermost. In rev-vdW-DF2 it had the lowest surface energy of 18 endings of 9 low-index faces that aren't polar, each in its smallest cell, at chemical potentials midway between those of the film's equilibria with its two neighbouring solids. In rev-vdW-DF2's tests of this slab with Cl, CO and an adatom, a finer k-mesh than the energies' moved an energy of adsorption by up to 0.02 eV (2.5%), a wider cell (where the site was the same) by 0.009 eV (1.1%), and more held layers by 0.01 eV (1.2%), where the percentages are of those energies' mean size.", "method": "Plane-wave PAW DFT in our DFT code. rev-vdW-DF2 made the structures and vibrations, from starts that learned potentials proposed, and r²SCAN+rVV10, optB88-vdW and RPBE are single points on those structures. optB88-vdW is close kin to rev-vdW-DF2, so their agreement shows little, and RPBE has no dispersion, so it binds large fragments too weakly. A star marks what is adsorbed. Each fragment is alone in its cell on a clean face, where a film that grows is crowded and rough. Energies are electronic, with no zero-point energy unless they say so. The slab is Ni36Si72, with its lowest 54 atoms held, in a cell of 1.15 nm² by 27.5 Å, with a dipole correction. Its k-mesh is 2×2 shifted for structures and 3×3 shifted for energies, which are extrapolated from a Gaussian smearing of 0.2 eV. Each energy had a search for lower electronic states. rev-vdW-DF2's also tested for a magnet, and the other methods have spin only where it found one. Wavenumbers are with the slab held still, so by the reduced mass the stretch of a bond to one of its atoms is too low, by up to about half where that atom is much the lighter. Reactants and products are each at their lowest found, and apart, from runs that aren't among those timed here. Atoms count as bonded within 1.22 times the sum of their covalent radii plus 0.1 Å, and hollows of different stacking aren't told apart.", "search": "The learned potential PET-MAD began 18 scans and 40 guesses with the bonds half made, and refined the lowest, which it also tried at 24 other places. Another learned potential climbed from 32 copies of the lowest tops. DFT tried 4 of the lowest paths, and a lower one may exist. Moves between sites and conformers are taken to be faster than the step. One calculator jumped between all these structures, which is the likely cause of any warning on its trajectory's energy.", "known_errors": ["Against 15 barriers of small molecules on Ru, Rh, Ir and NiAl, derived from measurements (three are those of functionals that match molecular beams, one of them RPBE), the mean absolute error was 0.41 eV (46% of the mean size) in rev-vdW-DF2, 0.50 (55%) in r²SCAN+rVV10, 0.35 (39%) in optB88-vdW and 0.16 (18%) in RPBE. On average rev-vdW-DF2 put the 7 from the gas 0.56 eV (77%) too low, the 5 splittings on the surface 0.29 eV (31%) too low and the 3 recombinations 0.28 eV (22%) too high. In rev-vdW-DF2, 29 differences between them of over 0.2 eV (0.87 on average) were 58% off, and 86% had the right sign. So rev-vdW-DF2 missed our pass mark (0.2 eV and 25%, with differences under 50% off and 85% right in sign). RPBE met it. Trends between faces are barely tested. No measured case had a halogen, a precursor or a large ligand, or was on Mo or a silicide.", "A random 162 steps were searched again on PET-MAD alone, about three times as hard and from another seed. In rev-vdW-DF2 its top was over 0.1 eV lower (about 14% of a typical barrier) in 24, and that much higher in 11. Only 10 of the lower ones were converged saddles that lead to the products, and those were at most 0.5 eV lower.", "As a test of the program alone, VASP made r²SCAN+rVV10 single points on the same structures for 1099 steps of smaller fragments without spin. Its barriers differed from our DFT code's by a mean 0.004 eV (0.6% of their mean size), and by at most 0.03."], "outcome": "The top is a saddle that was converged on DFT's forces, with a negative curvature along its mode. DFT relaxations from its two sides gave the structures before and after it. Those could stop at 0.05 eV/Å, so either may be a shelf and no true minimum.", "top_above_the_reactants_eV": {"rev-vdW-DF2": 1.87, "r²SCAN+rVV10": 2.05, "optB88-vdW": 1.76, "RPBE": 1.91, "range": "0.29 eV, 15% of their mean size (0.29 eV without RPBE)"}, "reaction_energy_eV": {"rev-vdW-DF2": 0.56, "r²SCAN+rVV10": 0.81, "optB88-vdW": 0.43, "RPBE": 0.56, "range": "0.38 eV, 64% of their mean size (0.38 eV without RPBE)", "signs": "agree"}, "rates": {"about": "By transition-state theory, at kT/h over the highest in free energy of the top and the two sides, with no tunnelling, diffusion or count of equivalent paths. Where two fragments meet, a constant is per site, and is to be multiplied by both coverages. The adsorbate's atoms vibrate harmonically on a rigid slab, with imaginary modes and those under 50 cm⁻¹ raised to that, which understates the entropy of what is loosely bound.", "°C": [200, 300, 400], "forward": {"rev-vdW-DF2_zero_point_change_to_the_top_eV": -0.09, "rev-vdW-DF2_prefactor_over_the_top_at_300_°C_per_s": "7.1e+12", "log10_rate_constant_per_s": {"rev-vdW-DF2": [-6.2, -2.8, -0.5], "r²SCAN+rVV10": [-8.2, -4.4, -1.8], "optB88-vdW": [-5.1, -1.9, 0.4], "RPBE": [-6.6, -3.1, -0.7], "range": [3.1, 2.5, 2.2], "range_without_RPBE": [3.1, 2.5, 2.2]}}, "backward": {"rev-vdW-DF2_zero_point_change_to_the_top_eV": -0.04, "rev-vdW-DF2_prefactor_over_the_top_at_300_°C_per_s": "9.9e+12", "log10_rate_constant_per_s": {"rev-vdW-DF2": [-0.6, 1.8, 3.5], "r²SCAN+rVV10": [0.1, 2.4, 4.0], "optB88-vdW": [-0.8, 1.6, 3.3], "RPBE": [-1.0, 1.5, 3.3], "range": [1.1, 0.9, 0.7], "range_without_RPBE": [0.9, 0.8, 0.7]}}}, "in_rev-vdW-DF2": {"apart": {"CHNH*": "C to 1 Ni and 1 Si; N to 1 Si", "CH*": "C to 1 Ni and 2 Si", "NH*": "N to 1 Ni and 2 Si"}, "along_the_path": {"before": {"eV_against_the_top_on_the_structures_mesh": -1.64, "parting_C1–N3_Å": 1.4, "bonded": "C to 2 Si; N to 1 Si"}, "top": {"eV_against_the_top_on_the_structures_mesh": 0.0, "parting_C1–N3_Å": 2.25, "bonded": "C to 2 Si; N to 1 Ni and 1 Si"}, "after": {"eV_against_the_top_on_the_structures_mesh": -0.96, "parting_C1–N3_Å": 3.39, "bonded": "C to 1 Ni and 2 Si; N to 1 Ni and 1 Si"}}, "at_the_top": {"bonds_to_the_slab_Å": {"C1–Si(s)": [1.89, 1.92], "N3–Si(s)": [1.73], "N3–Ni(s)": [2.13]}, "own_bonds_Å": {"C1–H2": 1.1, "N3–H4": 1.03}, "bader_charge_e": -2.19, "bader_charges_e": {"C1": -1.22, "H2": 0.07, "N3": -1.4, "H4": 0.36}, "work_function_eV": {"clean": 4.74, "with_it": 4.5}, "d_band_centre_of_the_bonded_atoms_when_clean_eV": -2.67, "largest_move_of_a_slab_atom_Å": 0.81, "wavenumbers_cm-1": "397i 225 261 503 549 625 665 747 747 898 2991 3327", "structure_Å": "C1 0.00 0.00 1.28; H2 0.23 -0.24 2.34; N3 -2.17 0.58 1.18; H4 -2.87 0.29 1.88; Si(s) -0.41 -1.34 0.01; Si(s) 0.90 1.44 0.40; Ni(s) -2.40 -0.37 -0.72; Si(s) -2.41 1.92 0.12"}}, "notes_on_the_results": {"doubts": ["The top moves an atom of the slab by 0.81 Å, so it doesn't simply lie on the face as that was cut."]}, "run_times": ["a search for a fragment's poses with the learned potential PET-MAD (112 atoms): 276 s on 16 vCPUs (AMD EPYC).", "a search for a step's saddles with the learned potential PET-MAD (112 atoms): 1,333 s on 16 vCPUs (AMD EPYC).", "rev-vdW-DF2 search for a saddle and its ends in our DFT code, with the learned potential PET-MAD choosing the steps, 2 runs (112 atoms): 457 to 1,669 s each on 16 vCPUs (AMD EPYC, Intel Xeon).", "rev-vdW-DF2 relaxation of a slab in our DFT code (108 atoms): 33 s on 16 vCPUs (AMD EPYC).", "rev-vdW-DF2 single point on a slab in our DFT code, with a search for lower electronic states, 3 runs (108 to 112 atoms): 26 to 388 s each on 16 vCPUs (AMD EPYC).", "r²SCAN+rVV10 single point on a slab in our DFT code, with a search for lower electronic states, 2 runs (108 to 112 atoms): 128 to 179 s each on 16 vCPUs (AMD EPYC).", "optB88-vdW single point on a slab in our DFT code, with a search for lower electronic states, 2 runs (108 to 112 atoms): 47 to 162 s each on 16 vCPUs (AMD EPYC, Intel Xeon).", "RPBE single point on a slab in our DFT code, with a search for lower electronic states, 2 runs (108 to 112 atoms): 45 to 48 s each on 16 vCPUs (AMD EPYC).", "searches for saddles and their ends with a learned potential, and not DFT (112 atoms): 15 s on one shared H100.", "rev-vdW-DF2 force constants of an adsorbate by finite differences in our DFT code (112 atoms): 301 s on 16 vCPUs (AMD EPYC)."]}